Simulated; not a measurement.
{"formula": "BiNiNpO6", "space_group": "P-31c", "property": "magnetic ordering temperature, exchange couplings and magnons", "method": {"name": "r²SCAN+U (U = 2.4 eV on Ni and 1 eV on Np) fit to collinear orders' energies, with a classical Monte Carlo", "program": "The DFT code and UppASD 6.0.2", "known_error": "On oxides and fluorides with a U it was mostly too low, and came within a quarter of the measured ordering temperature for 7 of 9 in our first test but only 1 of 11 in a second, where it gave 0.1 to 2 times the measured one, and it was far too high for a ferromagnetic iodide."}, "notes": ["These values belong to the calculated collinear order, which may well not be the real one, and another order would have others.", "The couplings are from the energies of collinear orders, with the relaxed crystal held. 10 runs were made, in cells of up to 36 atoms. The k-meshes have 48 to 75 points.", "The Curie–Weiss temperature is much rougher than an ordering temperature, and can have the wrong sign where couplings compete.", "A coupling's neighbours are the number of such pairs that an atom of its first site has, on average.", "With the same couplings, quantum spins S would have mean-field and Curie–Weiss temperatures (S + 1)/S times as large as these classical ones.", "With a U the couplings and magnons may still be too strong. Classical spins order too low, which can hide that in the temperature.", "The values leave out spin–orbit coupling.", "The remaining notes are on the crystal's structure and ground state.", "The ground state's two gaps alone don't show whether spin–orbit coupling has inverted the bands.", "In our tests on oxides of divalent Mn or Ni, the gap in r²SCAN with a U was mostly too narrow, by up to 1.8 eV.", "With spin–orbit coupling a gap in r²SCAN+U is usually too narrow, unless the bands are inverted, so it needn't be nearer the real one than the gap without.", "r²SCAN+U can choose the wrong magnetic order, or give one to a crystal that really has none."], "caution": "Some of these results are doubtful; see the notes after them.", "values": {"neel_temperature_K": null, "mean_field_temperature_K": null, "curie_weiss_temperature_K": -3.2, "model_keeps_the_order": null, "magnon_bandwidth_meV": null, "mean_spins_with_what_they_induce_μB": {"Ni": 2.0}, "chief_couplings": [{"pair": "Ni–Ni", "distance_Å": 5.3, "neighbours": 6, "spins": "parallel", "J_meV": -0.05}, {"pair": "Ni–Ni", "distance_Å": 5.91, "neighbours": 6, "spins": "opposed", "J_meV": -0.07}, {"pair": "Ni–Ni", "distance_Å": 7.94, "neighbours": 6, "spins": "opposed", "J_meV": -0.02}]}, "structure": {"cell": {"a": 5.301, "c": 10.117}, "sites": [["Bi", "2b", 0, 0, 0], ["Ni", "2c", "1/3", "2/3", 0.25], ["Np", "2d", "2/3", "1/3", 0.25], ["O", "12i", 0.0072, 0.3599, 0.6394]], "relaxed_in": "r²SCAN+U (U = 2.4 eV on Ni and 1 eV on Np)", "starting_structure": "a calculated one from the Alexandria database"}, "ground_state": {"method": "r²SCAN+U", "program": "dft", "energy_above_hull_meV_per_atom": 86, "magnetic_order": "antiferromagnetic", "kind_of_order_is_decided_in_this_method": false}, "notes_on_the_results": {"notes": ["They are fitted to E = −Σ J e·e over pairs of unit vectors, so a positive J favours parallel spins. There are 3 couplings, out to 7.9 Å, which take in those of longer bonds. The fit misses the energies by 0.00 meV per spin, where those energies span 0.53 meV per spin.", "All of one atom's couplings add up to: Ni +0.22 meV. In such a sum each counts as positive where it favours this order. In the model, parallel spins lie 0.53 meV per spin above this order, with the structure held.", "Cooled in UppASD, the model ends in a spiral or canted state, under 0.01 meV per spin below this order. That gain is 2.1% of the cooled state's energy. In that state the Ni–Ni pairs at 5.30 Å that are parallel in this order have a mean cosine of +0.47, and the Ni–Ni pairs at 5.91 Å that are opposed in this order have a mean cosine of −0.81. The gain is under twice what the fit misses its own energies by, so it doesn't show which state is really lower.", "In a classical Monte Carlo (UppASD) the cooled state orders at 0.27 K, against 0.88 K in mean field. Since that state isn't the collinear order that was calculated, neither of its temperatures is given as a value. In one direction the order has next to no stiffness, so the Monte Carlo's figure depends much on the shape of the sample that was simulated, and isn't given as a value.", "The remaining notes are on the crystal's structure and ground state.", "The magnetic order is undecided, since the lowest states are too close to rank with confidence.", "The gap depends on the order: in r²SCAN+U and on the same k-points, another state, with a net moment of 2.0 μB per formula unit, has a gap that is 0.18 eV narrower."]}, "run_times": {"this_property": ["r²SCAN+U single point, 2 runs (18 atoms, 75 k-points, spin-polarised): 50 s to 1.8 min each on 4 vCPUs (Intel Xeon).", "r²SCAN+U single point, 8 runs (36 atoms, spin-polarised): from 27 s (48 k-points) to 64 s (54 k-points) on 16 vCPUs (AMD EPYC), summing to 6.1 min.", "UppASD, classical Heisenberg Monte Carlo temperature scan with the model's ground state (2 spins and 18 couplings per cell, supercells of some thousands of spins): 58 s on 16 vCPUs (AMD EPYC).", "Together these used 2.1 vCPU-hours."]}}